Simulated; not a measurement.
{"material": "amorphous SiO₂/largely crystalline HfO₂ with an oxide layer of 75% La and 25% Li", "family": "dipole layers between amorphous silica and largely crystalline hafnia", "design": {"dopant": "La", "codopant": "Li", "share": 25}, "added_cations_1e14_per_cm2": {"La": 5.44, "Li": 1.81}, "method": "Learned potentials made this structure. NEP89 quenched the two films, and PET-MAD relaxed them, and then, with every mass set to 25 u, melted the middle of the stack at 5000 K, held it at 3200 K for 4.5 ps, cooled it to 1400 K in 9 ps and then to 100 K, and relaxed it. r²SCAN at 500 eV (PAW, Γ point, dipole correction) then relaxed it for up to 12 steps, towards 0.12 eV/Å. Atoms tagged 0 stayed where the potentials put them, and those tagged 2 moved as one body. The undoped stacks' and crystalline oxides' values were calculated beforehand in the DFT code, with the same PAW files. A threshold shift is the vacuum step of a blank, which is the same stack with a layer of HfO₂, less this stack's.", "check_against_measurements": "This method missed its check: for six elements, differences between mean shifts were 0.32 V off, where 0.25 was allowed and predicting no change gives 0.44. That supports a large change's direction, and not its size. The other quantities are unchecked. No measured shift was compared for Li.", "limits": "There is no silicon channel, gate metal or fixed charge, and the layer was put at the interface by hand. The potentials have no explicit long-range electrostatics. PET-MAD's energies favour large dipoles more than r²SCAN's do, so it probably exaggerates differences between layers. The slab's free faces can set its gap. The melt's height is fixed by an assumed volume for each oxide, which the added thickness mostly repeats.", "note": "This is one small glass. Its step scatters from glass to glass by 0.6 to 1.2 V, depending on the layer, so only the mean of many is a prediction. A state's shares are as the DFT code divides it among the atoms, and another division would give other shares.", "zero_of_the_shifts": "The blank only adds HfO₂ to HfO₂, which should shift nothing, yet its vacuum step lies 0.26 ± 0.05 V from that of the stack with no layer, for an unknown cause. So the zero of these shifts is unsure by about that much, and those from the blank were mostly more negative than the measured ones.", "threshold_shift_of_all_cells_V": {"mean": -0.738, "standard_error": 0.068, "cells": 127, "mean_from_the_stack_with_no_layer": -0.471}, "r2SCAN": {"vacuum_step_hafnia_less_silica_eV": -0.259, "slab_gap_eV": 3.625, "highest_filled_state_shares": {"O": 0.96, "Si": 0.0, "Hf": 0.04, "La": 0.0, "Li": 0.0}, "lowest_empty_state_shares": {"O": 0.45, "Si": 0.01, "Hf": 0.51, "La": 0.03, "Li": 0.0}, "threshold_shift_V": -1.368, "largest_force_left_eV_per_angstrom": 0.098, "dopants": {"La": {"effective_coordination_number": 5.99, "oxygen_bond_angstrom": 2.454, "share_of_its_oxygens_on_Si": 0.4, "share_of_its_oxygens_on_Hf": 0.72}, "Li": {"effective_coordination_number": 2.94, "oxygen_bond_angstrom": 1.945, "share_of_its_oxygens_on_Si": 0.86, "share_of_its_oxygens_on_Hf": 0.29}}, "Si_O_Si_bridges": 40, "oxygens_on_one_Si": 16, "O_O_bonds": 0}, "structure_from_the_learned_potentials": {"cell_angstrom": [10.5, 10.5, 29.0], "elements": "O O O Si O Si Si Si O O O O O O Si O Si Si O O O O O O Si O Si O O Si Si Si O Si O O O Si Si O O O O O O O O Si O O O Si O Si O O O O O O Si O Si O Si O Si O Si O Si O O O O O O O Hf O O O O O O Hf Hf Hf O Hf O Hf O O Hf O O O O O O O O O O Hf O O Hf O O O O Hf O Hf Hf O O O O Hf O Hf O O Hf O O O Hf Hf O O Hf Hf Hf Hf O Hf Hf O O Hf O O La La O O O O Li O La La O O La O Li La", "tags": "101000111111111001111000110001010101111100111011101011100000001001110000112112112122122211111222121211211222112211112222212112211111212222212221111111111111111111", "positions_angstrom": [[6.622, 7.546, 11.188], [4.009, 0.845, 5.749], [4.423, 1.125, 10.817], [4.506, 9.771, 5.864], [3.148, 3.468, 6.216], [2.521, 4.906, 6.813], [3.264, 4.971, 9.793], [9.307, 2.976, 9.246], [4.387, 2.606, 13.135], [8.804, 8.576, 9.829], [6.613, 8.75, 17.748], [8.54, 6.497, 13.215], [1.821, 5.136, 10.515], [6.902, 5.305, 9.882], [7.392, 10.279, 13.333], [4.399, 2.02, 8.109], [7.486, 9.611, 6.055], [4.585, 2.295, 9.684], [6.307, 0.944, 12.89], [7.981, 9.714, 11.936], [9.366, 8.792, 17.409], [7.993, 0.663, 5.914], [10.472, 0.589, 6.298], [8.596, 8.468, 5.641], [7.465, 8.894, 10.671], [6.064, 2.852, 9.848], [9.773, 7.464, 6.197], [3.448, 8.718, 5.153], [9.188, 4.302, 8.326], [4.747, 1.196, 12.412], [3.411, 1.947, 6.811], [6.939, 3.895, 10.706], [0.634, 7.739, 5.307], [0.864, 3.96, 11.171], [2.069, 1.305, 7.47], [3.912, 0.111, 13.261], [2.826, 7.715, 12.253], [10.1, 6.075, 13.117], [1.329, 8.3, 11.743], [8.378, 3.164, 10.565], [2.666, 6.396, 6.105], [0.243, 10.16, 8.694], [0.351, 7.442, 12.721], [3.54, 3.423, 10.144], [10.219, 4.882, 11.996], [9.349, 5.873, 6.124], [6.269, 9.681, 9.846], [3.3, 6.857, 13.582], [0.889, 8.016, 10.176], [8.902, 1.745, 8.192], [4.406, 5.916, 10.502], [9.834, 4.478, 6.838], [1.178, 9.837, 12.046], [7.986, 7.912, 17.489], [0.282, 3.04, 9.933], [1.863, 9.152, 6.993], [10.144, 7.732, 7.774], [6.03, 9.548, 5.282], [9.42, 3.087, 6.032], [0.948, 4.583, 6.987], [9.185, 1.55, 6.592], [3.348, 5.159, 8.17], [5.882, 6.522, 10.118], [7.209, 9.273, 7.618], [2.166, 7.961, 5.878], [8.51, 0.324, 14.301], [10.283, 8.634, 9.134], [6.515, 9.047, 14.0], [1.078, 0.036, 7.354], [4.611, 9.432, 7.462], [5.838, 8.989, 8.416], [5.655, 7.423, 8.804], [5.082, 2.695, 17.771], [4.98, 6.814, 13.526], [1.638, 4.29, 23.795], [0.168, 4.329, 20.098], [6.492, 5.215, 14.934], [4.077, 0.78, 23.845], [5.009, 4.492, 13.637], [7.541, 4.309, 18.409], [1.673, 2.543, 21.838], [2.686, 1.816, 15.761], [1.637, 0.79, 23.791], [6.89, 7.784, 23.796], [3.976, 10.025, 16.419], [5.515, 4.284, 22.322], [0.266, 4.286, 22.319], [8.183, 6.033, 23.419], [2.62, 3.794, 19.316], [9.46, 4.876, 18.604], [8.179, 10.176, 19.409], [1.918, 5.683, 19.124], [0.232, 6.209, 18.0], [4.08, 4.282, 23.846], [5.514, 0.782, 22.323], [9.328, 0.785, 23.847], [0.203, 5.619, 14.557], [1.675, 9.534, 21.837], [4.505, 3.823, 15.484], [9.33, 4.284, 23.845], [4.268, 9.417, 19.06], [7.119, 2.561, 15.994], [9.646, 2.537, 22.029], [0.301, 0.807, 17.884], [8.164, 6.771, 18.688], [8.181, 9.532, 23.421], [9.651, 9.538, 22.032], [4.398, 2.532, 22.032], [10.036, 9.734, 19.153], [5.531, 5.902, 17.787], [6.925, 6.035, 21.836], [9.649, 6.035, 22.026], [0.468, 8.197, 20.141], [6.164, 4.127, 16.764], [5.87, 7.693, 20.208], [1.012, 2.371, 19.284], [8.18, 2.534, 23.422], [4.4, 9.531, 22.029], [6.926, 9.529, 21.838], [6.889, 4.286, 23.792], [1.639, 7.783, 23.789], [6.276, 9.616, 19.664], [1.676, 6.031, 21.833], [2.182, 0.264, 16.965], [2.713, 1.312, 18.872], [4.4, 6.032, 22.029], [0.264, 0.788, 22.322], [0.33, 0.762, 20.285], [5.459, 0.918, 20.197], [5.356, 4.259, 20.187], [2.55, 8.96, 19.933], [4.355, 2.537, 19.542], [9.331, 7.783, 23.842], [7.923, 7.249, 16.004], [0.267, 7.784, 22.317], [5.518, 7.782, 22.322], [2.931, 6.032, 23.418], [2.93, 2.534, 23.421], [4.08, 7.782, 23.846], [7.022, 7.039, 14.246], [2.931, 9.531, 23.42], [6.923, 2.533, 21.839], [6.887, 0.783, 23.792], [6.424, 5.852, 19.553], [1.318, 2.965, 12.335], [2.832, 7.533, 14.961], [4.2, 7.809, 17.271], [5.005, 1.323, 15.494], [3.132, 7.13, 19.668], [6.425, 4.198, 12.195], [2.595, 5.841, 17.261], [0.183, 2.56, 14.875], [4.736, 8.928, 13.082], [3.061, 5.238, 13.557], [9.236, 1.503, 16.156], [1.952, 4.084, 15.596], [1.014, 9.994, 15.52], [1.786, 8.987, 18.042], [0.646, 7.705, 16.013], [10.452, 3.368, 17.732], [10.194, 3.429, 13.369], [1.556, 0.916, 13.555]]}, "structure_after_r2SCAN": {"cell_angstrom": [10.5, 10.5, 29.0], "elements": "O O O Si O Si Si Si O O O O O O Si O Si Si O O O O O O Si O Si O O Si Si Si O Si O O O Si Si O O O O O O O O Si O O O Si O Si O O O O O O Si O Si O Si O Si O Si O Si O O O O O O O Hf O O O O O O Hf Hf Hf O Hf O Hf O O Hf O O O O O O O O O O Hf O O Hf O O O O Hf O Hf Hf O O O O Hf O Hf O O Hf O O O Hf Hf O O Hf Hf Hf Hf O Hf Hf O O Hf O O La La O O O O Li O La La O O La O Li La", "tags": "101000111111111001111000110001010101111100111011101011100000001001110000112112112122122211111222121211211222112211112222212112211111212222212221111111111111111111", "positions_angstrom": [[6.625, 7.445, 11.149], [4.009, 0.845, 5.749], [4.188, 1.004, 10.691], [4.506, 9.771, 5.864], [3.148, 3.468, 6.216], [2.521, 4.906, 6.813], [3.254, 4.974, 9.784], [9.279, 2.976, 9.241], [4.21, 2.507, 12.961], [8.773, 8.593, 9.813], [6.151, 8.692, 17.486], [8.324, 6.395, 13.044], [1.79, 5.117, 10.442], [6.75, 5.174, 9.765], [7.074, 10.104, 13.28], [4.399, 2.02, 8.109], [7.486, 9.611, 6.055], [4.54, 2.231, 9.686], [6.057, 0.767, 12.722], [7.913, 9.608, 11.98], [8.904, 8.782, 17.186], [7.993, 0.663, 5.914], [10.472, 0.589, 6.298], [8.596, 8.468, 5.641], [7.432, 8.833, 10.675], [6.06, 2.627, 9.943], [9.773, 7.464, 6.197], [3.448, 8.718, 5.153], [9.188, 4.302, 8.326], [4.506, 1.065, 12.288], [3.411, 1.947, 6.811], [6.852, 3.818, 10.685], [0.634, 7.739, 5.307], [0.808, 3.985, 11.109], [2.069, 1.305, 7.47], [3.62, 0.038, 13.146], [2.633, 7.712, 12.174], [9.894, 6.064, 12.971], [1.154, 8.284, 11.665], [8.347, 3.176, 10.56], [2.666, 6.396, 6.105], [0.243, 10.16, 8.694], [0.136, 7.459, 12.642], [3.607, 3.451, 10.157], [10.119, 4.923, 11.821], [9.349, 5.873, 6.124], [6.247, 9.649, 9.861], [3.025, 6.76, 13.464], [0.83, 7.929, 10.099], [8.902, 1.745, 8.192], [4.345, 5.96, 10.498], [9.834, 4.478, 6.838], [0.952, 9.827, 11.866], [7.541, 7.878, 17.25], [0.265, 3.019, 9.885], [1.863, 9.152, 6.993], [10.144, 7.732, 7.774], [6.03, 9.548, 5.282], [9.42, 3.087, 6.032], [0.948, 4.583, 6.987], [9.185, 1.55, 6.592], [3.348, 5.159, 8.17], [5.844, 6.467, 10.078], [7.209, 9.273, 7.618], [2.166, 7.961, 5.878], [8.032, 0.116, 14.414], [10.246, 8.64, 9.119], [6.144, 8.857, 13.782], [1.078, 0.036, 7.354], [4.611, 9.432, 7.462], [5.838, 8.989, 8.416], [5.655, 7.423, 8.804], [4.606, 2.627, 17.554], [4.689, 6.692, 13.402], [1.073, 4.234, 23.542], [-0.342, 4.278, 19.865], [6.185, 5.095, 14.782], [3.512, 0.725, 23.592], [4.705, 4.4, 13.467], [7.095, 4.255, 18.224], [1.108, 2.487, 21.585], [2.282, 1.763, 15.594], [1.072, 0.734, 23.538], [6.325, 7.728, 23.543], [3.55, 9.966, 16.243], [4.95, 4.228, 22.069], [-0.299, 4.23, 22.067], [7.618, 5.977, 23.167], [2.135, 3.735, 19.146], [9.012, 4.851, 18.353], [7.676, 10.129, 19.178], [1.436, 5.627, 18.945], [-0.222, 6.21, 17.816], [3.515, 4.227, 23.593], [4.949, 0.726, 22.07], [8.762, 0.73, 23.594], [-0.068, 5.604, 14.426], [1.11, 9.478, 21.584], [4.109, 3.779, 15.279], [8.765, 4.229, 23.592], [3.762, 9.369, 18.842], [6.67, 2.485, 15.835], [9.081, 2.481, 21.777], [-0.146, 0.781, 17.666], [7.696, 6.739, 18.447], [7.616, 9.476, 23.168], [9.086, 9.482, 21.779], [3.833, 2.476, 21.779], [9.535, 9.703, 18.926], [5.088, 5.835, 17.569], [6.36, 5.979, 21.583], [9.084, 5.979, 21.773], [-0.06, 8.158, 19.901], [5.73, 4.067, 16.592], [5.365, 7.635, 19.942], [0.533, 2.328, 19.074], [7.615, 2.478, 23.169], [3.834, 9.476, 21.776], [6.361, 9.473, 21.586], [6.324, 4.231, 23.539], [1.074, 7.727, 23.536], [5.779, 9.56, 19.417], [1.11, 5.975, 21.58], [1.775, 0.216, 16.791], [2.234, 1.251, 18.698], [3.835, 5.976, 21.776], [-0.302, 0.732, 22.069], [-0.204, 0.733, 20.049], [4.943, 0.859, 19.952], [4.851, 4.224, 19.942], [2.048, 8.928, 19.709], [3.874, 2.495, 19.323], [8.766, 7.727, 23.589], [7.588, 7.183, 15.778], [-0.299, 7.728, 22.064], [4.953, 7.726, 22.069], [2.365, 5.976, 23.165], [2.364, 2.478, 23.168], [3.514, 7.726, 23.593], [6.736, 6.88, 14.026], [2.366, 9.475, 23.167], [6.358, 2.477, 21.586], [6.321, 0.727, 23.539], [5.976, 5.801, 19.339], [1.192, 2.999, 12.293], [2.512, 7.404, 14.836], [3.739, 7.71, 17.09], [4.636, 1.243, 15.361], [2.622, 7.097, 19.468], [6.286, 4.198, 12.135], [2.141, 5.739, 17.1], [-0.23, 2.513, 14.596], [4.361, 8.828, 12.971], [2.752, 5.162, 13.332], [8.833, 1.557, 15.976], [1.576, 4.045, 15.406], [0.654, 9.949, 15.306], [1.306, 8.932, 17.812], [0.216, 7.701, 15.84], [10.043, 3.375, 17.475], [9.847, 3.361, 13.078], [1.242, 0.885, 13.428]]}, "run_times": ["melt and quench of 2 cells with the learned potential PET-MAD, 64 runs (162 atoms): 2,010 to 5,324 s each on 4 vCPUs (AMD EPYC, Intel Xeon).", "r²SCAN relaxation, 127 runs (162 atoms): 122 to 1,111 s each on 16 vCPUs (AMD EPYC, Intel Xeon).", "HSE06 single point, 4 runs (162 atoms): 418 to 564 s each on 16 vCPUs (AMD EPYC)."]}